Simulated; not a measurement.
{"material": "A free film of antipolar orthorhombic (Pbca) Hf0.5Zr0.5O2 with (100) faces, 6 layers of cations thick, at its crystal's own lattice, with 4 × (H2O taken up) on each face of the cell", "series": ["A free film of Hf0.5Zr0.5O2 with faces that come from the fluorite cube's {100}, 6 layers of cations thick, at its crystal's own lattice, with 4 × (H2O taken up) on each face of the cell. What changes is the phase and its face.", "A free film of antipolar orthorhombic (Pbca) Hf0.5Zr0.5O2 with (100) faces, 6 layers of cations thick, at its crystal's own lattice, with both faces ended alike. What changes is the ending.", "A free film of a compound in the phase antipolar orthorhombic (Pbca) with (100) faces, 6 layers of cations thick, at its crystal's own lattice, with 4 × (H2O taken up) on each face of the cell. What changes is the compound.", "A free film of antipolar orthorhombic (Pbca) Hf0.5Zr0.5O2 with (100) faces, 6 layers of cations thick, at its crystal's own lattice, with n × (H2O taken up) on each face of the cell. What changes is the number n."], "method": "Plane-wave PAW DFT in VASP 6.6.1, with static nuclei and a 600 eV cutoff, on a neutral periodic film of Zr6Hf6O32H16 with 14 Å of vacuum and a dipole correction. It was cut from the crystal's r²SCAN+rVV10 structure (indexed on a cell of 10.023, 5.238 and 5.063 Å at 90.0°, 90.0° and 90.0°), with a face of 5.063 × 5.238 Å at 90.0°. Hf and Zr fill alternate planes, which cross the film. Energies are on a 2×2 k-mesh that is shifted off Γ. Levels are on a 2×2 one with Γ, which can miss a band's edge, and so are HSE06's energies, as differences from r²SCAN+rVV10's. One-shot HSE06 is HSE06's energy and levels on r²SCAN+rVV10's orbitals, without self-consistency. There is no vibrational energy, substrate or electrode. The learned potential PET-MAD, with an electrostatic term of ours, relaxed 837 arrangements of a face on 1 cut of the crystal, with the inside held, and then 48 whole films. It also relaxed 2 starts made from the forms that like films take at another thickness or strain, in a smaller cell or in a like compound, or from its own with Hf and Zr exchanged. With steps from PET-MAD, r²SCAN+rVV10 relaxed 4 structures, and this is the lowest that keeps the phase. The others ended +0.00, +0.02 and +0.03 eV from it. No larger cell was searched, and no other phase unless this film or a like one fell into it. Every atom was free, with no symmetry. The other functionals' values are single points on that structure and on its crystal's. By our own marks, a film keeps its phase if at most a twentieth of its middle layers' bonds break, as few are new, and as vectors they lie within 0.35 Å of the crystal's on average. A bond that moves by over 1.2 Å counts as broken.", "known_errors": ["r²SCAN+rVV10's adsorption energies of water, with no vibrations, against 10 heats measured on oxides' powders: 39% off on average (our mark is 25%), and 10 are too large in size; the changes between them are 59% off (mark 50%), and 26 of 33 go the right way. This missed our marks.", "r²SCAN+rVV10's adsorption energies of water and ammonia, with no vibrations, against 6 from thermal desorption off single faces of TiO2 and MgO: 24% off on average (our mark is 25%), and 5 are too large in size; the changes between them are 40% off (mark 50%), and 6 of 6 go the right way. This met our marks.", "r²SCAN+rVV10's surface energies with water, against 7 measured on powders: 62% off on average (our mark is 25%), and 0 are too large in size; the changes between them are 92% off (mark 50%), and 13 of 17 go the right way. This missed our marks.", "The crystals' ionisation energies in HSE06, one-shot or self-consistent, against 9 from photoemission on oxides and GaN: 7% off on average (our mark is 10%), and 3 are too large in size; the changes between them are 71% off (mark 50%), and 24 of 27 go the right way. This missed our marks.", "A search with twice the effort, from another seed, found a lower form, by over 0.02 J/m², in 3 of 34 films with an ending or moved ions that keep their phase. The largest gain was 0.09 J/m², or 8% of their mean surface energy.", "The records give the forms so found, but a film with no such start may have missed as much.", "With hydrogen on the faces, the levels depend on which of several nearly tied arrangements is lowest. In 33 of our first 94 watered films with several forms, those within 0.1 eV of each other differed by over 0.5 eV in the vacuum's step, and by up to 1.9 eV, or 30% of an ionisation energy.", "In PBEsol, Quantum ESPRESSO's energies for each area differ from VASP's by 1.1% on average, in 82 of our bare films.", "On average over the 306 of our bare Hf0.5Zr0.5O2 films that had both, one-shot HSE06 differs from self-consistent HSE06 by 0.2% in the energy for each area, +0.05 eV (+0.6%) in the ionisation energy and +0.13 eV (+2.4%) in the gap."], "doubts": ["Some of these results are doubtful; see the notes after them."], "thickness_at_the_crystal's_density_nm": 1.5, "r²SCAN+rVV10_phase": "Of the 40 bonds that its middle has as cut, it has broken 0, and it has made 0 new. As vectors they lie 0.01 Å from the crystal's. The coordination there is 6.9. So it keeps its phase.", "energies": {"about": "The film's energy over that of its crystal and the gases, for the area of its two faces, so it's their mean. The cell takes up 8 H2O, as free molecules at 0 K.", "surface_energy_J_per_m2": {"r²SCAN+rVV10": -0.998, "r²SCAN": -0.901, "PBEsol": -1.056, "LDA": -1.79, "one-shot HSE06": -0.632, "HSE06": -0.646}, "the_compound's_usual_phase": "monoclinic (P2₁/c)", "the_film's_energy_over_that_phase's_crystal_and_the_gases_meV_per_cation": {"r²SCAN+rVV10": -253.7, "r²SCAN": -207.7, "PBEsol": -250.4, "LDA": -467.1, "one-shot HSE06": -119.6, "HSE06": -122.8}, "its_own_crystal's_part_of_that_meV_per_cation": {"r²SCAN+rVV10": 21.6, "r²SCAN": 40.9, "PBEsol": 40.9, "LDA": 26.8, "one-shot HSE06": 54.8, "HSE06": 55.4}, "coverage": "15.08 × (H2O taken up) per nm²", "energy_of_the_change_from_the_bare_film_eV": {"for": "each (H2O taken up)", "r²SCAN+rVV10": -1.338, "r²SCAN": -1.195, "PBEsol": -1.194, "LDA": -1.59, "one-shot HSE06": -1.026, "HSE06": -1.03, "methods_agree_on_the_sign": "yes"}}, "r²SCAN+rVV10_stress": {"about": "The film's stress beyond its crystal's, as the mean of its two faces. It's positive where a face would shrink, and x is along the cell's first axis.", "surface_stress_N_per_m": {"xx": -2.71, "yy": -2.22, "xy": 0.0}}, "levels_eV": {"the_top's_vacuum_over_the_bottom's": {"r²SCAN+rVV10": -0.01, "r²SCAN": -0.01, "PBEsol": -0.01, "LDA": -0.01, "HSE06": -0.01}, "about_the_edges": "Against the vacuum beside each face. The film's own edges are its last filled and first empty levels, wherever in the film they lie. The crystal's edges are those of the bulk, placed by the mean potential at the middle layers' cations, so they leave out surface states and confinement.", "the_film's_own_edges": {"r²SCAN+rVV10": {"top": {"ionisation_energy": 7.75, "electron_affinity": 3.34}, "bottom": {"ionisation_energy": 7.75, "electron_affinity": 3.35}, "gap": 4.4}, "one-shot HSE06": {"top": {"ionisation_energy": 8.68, "electron_affinity": 2.87}, "bottom": {"ionisation_energy": 8.68, "electron_affinity": 2.87}, "gap": 5.81}, "HSE06": {"top": {"ionisation_energy": 8.67, "electron_affinity": 3.03}, "bottom": {"ionisation_energy": 8.67, "electron_affinity": 3.04}, "gap": 5.63}}, "the_crystal's_edges": {"r²SCAN+rVV10": {"top": {"ionisation_energy": 7.94, "electron_affinity": 3.46}, "bottom": {"ionisation_energy": 7.94, "electron_affinity": 3.46}, "gap": 4.48}, "one-shot HSE06": {"top": {"ionisation_energy": 8.69, "electron_affinity": 2.99}, "bottom": {"ionisation_energy": 8.7, "electron_affinity": 2.99}, "gap": 5.71}, "HSE06": {"top": {"ionisation_energy": 8.78, "electron_affinity": 3.16}, "bottom": {"ionisation_energy": 8.78, "electron_affinity": 3.17}, "gap": 5.62}}, "change_in_the_crystal's_ionisation_energy_from_the_bare_film_as_the_faces'_mean": {"r²SCAN+rVV10": 0.1, "one-shot HSE06": 0.1, "HSE06": 0.19, "methods_agree_on_the_sign": "yes"}}, "r²SCAN+rVV10_structure": {"about": "Coordinations are Hoppe's effective ones, with their weighted bond lengths. An anion's charge is Bader's, with its hydrogens'. A face's anions are those down to 1.2 Å under its outer layer of cations.", "space_group_within_0.05_A": "P2_1", "its_cut_leaves_two_like_faces": true, "the_crystal": {"coordination": 6.9, "bond_A": 2.141, "bader_charge_e": 2.67, "anions": ["8 O on 3 cations at 2.11 Å, -1.33 e", "8 O on 4 cations at 2.18 Å, -1.34 e"]}, "layers_of_cations_from_the_top": {"coordination": [6.8, 6.9, 6.9, 6.9, 6.9, 6.8], "bond_A": [2.131, 2.142, 2.141, 2.141, 2.142, 2.131], "bader_charge_e": [2.68, 2.67, 2.67, 2.67, 2.67, 2.68]}, "spacings_between_them_A": [2.307, 2.697, 2.314, 2.698, 2.307], "their_changes_from_the_crystal's_percent": [-0.2, 0.0, 0.1, 0.0, -0.2], "each_face's_anions_and_any_foreign_ones_inside": {"top": ["2 O on 4 cations at 2.17 Å, -1.34 e", "2 OH on 1 cation at 2.02 Å, -0.66 e", "2 OH on 2 cations at 2.14 Å, -0.68 e", "2 OH2 on 0 cations, -0.00 e"], "bottom": ["2 O on 4 cations at 2.17 Å, -1.34 e", "2 OH on 1 cation at 2.02 Å, -0.66 e", "2 OH on 2 cations at 2.14 Å, -0.68 e", "2 OH2 on 0 cations, -0.00 e"]}, "cell_A": [[5.063, 0.0, 0.0], [0.0, 5.238, 0.0], [0.0, 0.0, 34.2]], "fractional_positions": {"H": "0.3895 0.2374 0.7959; 0.8901 0.2710 0.7955; 0.7156 0.0985 0.7702; 0.2174 0.4060 0.7696; 0.5285 0.7901 0.7392; 0.0331 0.7083 0.7387; 0.1648 0.1154 0.7351; 0.6630 0.3874 0.7346; 0.8445 0.8863 0.2652; 0.3423 0.6148 0.2648; 0.4738 0.2077 0.2612; 0.9785 0.2890 0.2608; 0.2912 0.9041 0.2302; 0.7926 0.5962 0.2297; 0.6189 0.7684 0.2043; 0.1192 0.7346 0.2041", "O": "0.2114 0.2458 0.7848; 0.7114 0.2615 0.7846; 0.6989 0.8716 0.7339; 0.2018 0.6266 0.7329; 0.1341 0.1252 0.7067; 0.6319 0.3750 0.7063; 0.0010 0.7319 0.6532; 0.4977 0.7600 0.6531; 0.5009 0.2388 0.6400; 0.0043 0.2530 0.6399; 0.8743 0.8754 0.5855; 0.3716 0.6256 0.5847; 0.3726 0.1255 0.5619; 0.8749 0.3755 0.5610; 0.0072 0.7569 0.5067; 0.5036 0.7342 0.5066; 0.0025 0.2341 0.4933; 0.4989 0.2569 0.4932; 0.6314 0.8755 0.4389; 0.1338 0.6253 0.4380; 0.1349 0.1254 0.4153; 0.6322 0.3753 0.4144; 0.5021 0.7528 0.3600; 0.0054 0.7385 0.3599; 0.0089 0.2596 0.3468; 0.5056 0.2316 0.3467; 0.8750 0.8743 0.2936; 0.3727 0.6247 0.2932; 0.3052 0.1257 0.2670; 0.8081 0.3706 0.2661; 0.7975 0.7588 0.2152; 0.2974 0.7435 0.2152", "Zr": "0.7545 0.0266 0.6804; 0.7478 0.5285 0.6125; 0.7489 0.0295 0.5339; 0.7574 0.5296 0.4660; 0.7587 0.0285 0.3874; 0.7522 0.5262 0.3195", "Hf": "0.2563 0.4657 0.6799; 0.2470 0.9630 0.6128; 0.2485 0.4615 0.5337; 0.2577 0.9615 0.4663; 0.2595 0.4628 0.3871; 0.2503 0.9652 0.3200"}}, "notes_on_the_results": {"doubts": ["The bare film that its change counts from is only metastable, 0.36 J/m² over one that has left the phase, in r²SCAN+rVV10.", "Some of its molecules are on no cation, and can turn at little cost, so its levels and the vacuum's step are those of just one of many nearly tied arrangements."]}, "run_times": ["a crystal's r²SCAN+rVV10 relaxation in VASP, with steps from PET-MAD, 2 runs (12 to 24 atoms): 255 to 776 s each on 16 vCPUs (AMD EPYC).", "a search of the faces with the learned potential PET-MAD, 5 runs (36 to 60 atoms): 137 to 731 s each on 16 vCPUs (AMD EPYC, Intel Xeon).", "a film's r²SCAN+rVV10 relaxation in VASP, with steps from PET-MAD, 8 runs (36 to 60 atoms): 501 to 1,153 s each on 16 vCPUs (AMD EPYC, Intel Xeon).", "relaxations with the learned potential PET-MAD, 8 runs (36 to 60 atoms): 29 to 100 s each on 8 vCPUs (AMD EPYC, Intel Xeon).", "a film's single points in VASP, in r²SCAN+rVV10, r²SCAN, PBEsol and the LDA, with Bader's charges by critic2, 2 runs (36 to 60 atoms): 619 to 744 s each on 16 vCPUs (AMD EPYC, Intel Xeon).", "a film's one-shot HSE06 single point in VASP, after one in r²SCAN+rVV10, 2 runs (36 to 60 atoms): 341 to 510 s each on 16 vCPUs (Intel Xeon).", "a film's HSE06 single point in VASP, after one in r²SCAN+rVV10, 2 runs (36 to 60 atoms): 1,711 to 2,902 s each on 32 vCPUs (AMD EPYC, Intel Xeon).", "a crystal's single points in VASP, in r²SCAN+rVV10, r²SCAN, PBEsol and the LDA, with Bader's charges by critic2 (24 atoms): 262 s on 8 vCPUs (Intel Xeon).", "a crystal's one-shot HSE06 single point in VASP, after one in r²SCAN+rVV10, 2 runs (24 atoms): 183 to 281 s each on 16 vCPUs (AMD EPYC, Intel Xeon).", "a crystal's HSE06 single point in VASP, after one in r²SCAN+rVV10, 3 runs (12 to 24 atoms): 929 to 4,930 s each on 32 vCPUs (AMD EPYC).", "a crystal's single points in VASP, in r²SCAN+rVV10, r²SCAN, PBEsol and the LDA, with Bader's charges by critic2, 2 runs (12 to 24 atoms): 322 to 505 s each on 16 vCPUs (AMD EPYC).", "a crystal's one-shot HSE06 single point in VASP, after one in r²SCAN+rVV10 (12 atoms): 210 s on 8 vCPUs (AMD EPYC).", "a molecule's r²SCAN+rVV10 relaxation in VASP, and its single points in the other functionals (3 atoms): 457 s on 16 vCPUs (AMD EPYC)."]}